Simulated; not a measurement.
{"formula": "SrRuO3", "space_group": "I4/mcm", "property": "dilute substitutional solute", "of": {"solute": "As"}, "method": {"name": "r²SCAN supercell, relaxed in a fixed cell and corrected for its strain", "program": "dft", "known_error": "In pure non-magnetic metals, plain r²SCAN missed 22 measured heats of solution by 0.13 eV on average and up to 0.5, 32 changes of volume by 0.6 Å³ and up to 3.8, with transition metals' the worst, and 18 bindings with a vacancy by 0.07 eV and up to 0.2, and all three heats at saturation were 0.3 to 0.7 eV too high; no compound was checked; no magnet was checked in this functional."}, "notes": ["One atom of As took the place of one of Ru or Sr or O in a ferromagnetic supercell of 60 atoms that repeats every 9.6 Å, and the atoms were relaxed in the fixed cell. Each of four unlike sites was calculated.", "An element's sites are numbered in the order in which the structure lists them.", "The remaining notes are on the crystal's structure and ground state.", "A real form can lie above another if it is made at high pressure or temperature. DFT can also misrank two forms, as r²SCAN puts rutile above anatase, and hcp Co above bcc.", "Without a U, r²SCAN can turn an insulating oxide or halide with moments into a metal.", "r²SCAN can give a metal moments that are too large, or that the real one lacks, and can choose the wrong order."], "caution": "The crystal's structure or ground state is in some doubt; see the notes after the results.", "structure": {"cell": {"a": 5.519, "c": 7.965}, "sites": [["Sr", "4b", 0, 0.5, 0.25], ["Ru", "4c", 0, 0, 0], ["O", "4a", 0, 0, 0.25], ["O", "8h", 0.2059, 0.7059, 0]], "relaxed_in": "r²SCAN", "starting_structure": "a calculated one from the Materials Project"}, "values": {"replaces": "Ru", "heat_of_solution_from_its_element_eV": -1.0, "chemical_potential_of_the_replaced_atom_for_that_heat_from_its_element_eV": -1.12, "heat_of_solution_at_saturation_eV": 2.04, "change_of_volume_Å3_per_solute_atom": -4.2}, "ground_state": {"method": "r²SCAN", "program": "dft", "energy_above_hull_meV_per_atom": 6, "magnetic_order": "ferromagnetic"}, "notes_on_the_results": {"notes": ["Its heat of solution on Ru is −1.00 eV, counted from black As (space group Cmce, not its usual form), so dissolving it gives off heat. That is for the growth of the host that favours the solute most, with a chemical potential, counted from the element at 0 K, of −1.12 eV for Ru, in equilibrium with solid Sr₅Ru₄O₁₅ (structure by analogy). The heat would be 1.12 eV on Sr, 4.13 eV on O1 and 4.26 eV on O2, in the growth that favours each. So those differences needn't be site preferences. The As prefers the site of Ru to that of Sr by 2.13 eV where the host is grown poorest in Ru or Sr, and the site of Ru to that of Sr by 1.97 eV where it is poorest in O. At saturation the heat on Ru is 2.04 eV, with chemical potentials, counted from the elements at 0 K, of −1.93 eV for As and 0.00 eV for Ru, in equilibrium with elemental Ru, solid RuO₂ from the Materials Project and solid Sr₃(AsO₄)₂ from the Materials Project. The higher the heat at saturation, the less dissolves.", "With the As on Ru, relaxing moves the nearest atoms: 6 O by 0.12 Å inwards on average. The As stays on the site, and as nearest neighbours has 6 O at 1.85 to 1.88 Å. By the cell's stress and the host's bulk modulus, each atom of As would shrink the crystal by 4.2 Å³, or 35% of a mean atom's volume. The solute is set against the supercell relaxed without it, which lies 0.08 eV under the undistorted crystal. The As has next to no moment. It changes the crystal's net moment by −3.10 μB.", "On Sr the As would change the volume by −1.9 Å³, and has 12 O at 2.01 to 3.34 Å and 2 Ru at 3.04 Å. On O1 it would change the volume by +18.6 Å³, ends 0.53 Å off the site, and has 2 Ru at 2.18 Å.", "With the As on O2, a check fails. One Sr lies 6.2 Å away, about as far as the supercell reaches, yet its bond to one O, which is 4.6 Å from the defect, goes from 3.02 to 2.77 Å. So the distortion may be that of the defect and its copies together, and a lone one's may differ. That bears only on a much dearer site's figure.", "No site between the atoms was calculated. Each cell was relaxed again after the As had been pushed 0.3 Å off its place, so that no symmetry could hold it. That lowered the cell's energy by 0.03 eV for the lone As on O1, and the results above are for that form. A lower form may still have been missed. Zero-point motion and the entropy of vibrations are left out.", "The remaining notes are on the crystal's structure and ground state.", "The crystal lies 6 meV per atom above another structure of this formula, one from the Materials Project in space group Pnma.", "The Ru ions lie on a symmetry axis and, by a rough count from the net moment, may have their d level partly filled, and no run started from a Jahn–Teller distortion that alternates from ion to ion. So r²SCAN could have missed a gap that needs such a distortion, or an order of the orbitals or charges.", "The ground state leaves out spin–orbit coupling, which is strong on Ru, and can change or remove the moments, and with them the order and any gap."]}, "run_times": {"this_property": ["Choice of a supercell: 2 s on 16 vCPUs (AMD EPYC).", "r²SCAN single point, 9 runs (spin-polarised): from 26 s (10 atoms, 1,296 k-points) to 13 min (60 atoms, 216 k-points) on 16 vCPUs (AMD EPYC), summing to 63 min.", "r²SCAN single point, 4 runs (60 atoms, 216 k-points, spin-polarised): 6.6 to 8.6 min each on 32 vCPUs (AMD EPYC), summing to 31 min.", "r²SCAN relaxation in a fixed cell, 13 runs (60 atoms, 3×3×3 k-mesh, spin-polarised): from 78 s (5 steps) to 4.2 min (10 steps) on 16 vCPUs (AMD EPYC), summing to 39 min.", "Together these used 44 vCPU-hours.", "Its runs, timed or not, include those on the perfect crystal, but not any shared ones behind its elements' energies and its competing phases."]}}